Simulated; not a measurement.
{"formula": "CdS", "space_group": "P6_3mc", "property": "point defect", "of": {"defect": "Ag on Cd's site", "site": ["Cd", "2b", "1/3", "2/3", 0.8332]}, "method": {"name": "r²SCAN+rVV10 supercell at one k-point, searched from several starting structures in PBEsol, corrected for its size, and set against HSE06's band edges", "program": "VASP 6.6.1, with our DFT code for the band edges and the permittivity, and pydefect 0.10.1 for the correction", "known_error": "Twenty-four acceptors' levels were 0.26 eV from measured ones on average, and mostly too deep, and localised holes were up to 0.8 eV too deep; formation energies were 0.5 eV off for Schottky and Frenkel pairs, nearly all in halides, and a like calculation of neutral oxygen vacancies was 0.8 eV off."}, "notes": ["Charges from +3 to −3 were calculated, in a supercell of 84 atoms whose images lie 11.0 Å apart. There, at one mean-value k-point, away from Γ, VASP relaxed 24 defect structures with PBEsol, and then, with r²SCAN+rVV10, the best at each charge that the defect held. A relaxation stops, often at its first step in the second functional, once it is predicted to gain under 4 meV more in the first or 8 meV in the second, and that gain is counted. One that runs out of steps may have up to 50 meV left. The size correction (after Kumagai and Oba) uses a static permittivity of 8.8 to 8.9 by axis. Of three sites it is on the one that is lowest at a charge of −1, by 0.01 and 0.03 eV in PBEsol. Its other charges were started only there, and on another site its levels may differ.", "Where Ag has a partly filled d or f shell, its levels are less sure, since r²SCAN misplaces such a shell.", "Only the nearest neighbours are listed, so longer bonds may be left out.", "The remaining notes are on the crystal's structure and ground state.", "A crystal with this formula and space group has been made, but this one began from another, predicted structure, and needn't have the same arrangement of atoms.", "The gap in r²SCAN+rVV10 is typically 20 to 30% too narrow, by our tests."], "caution": "Some of these results are doubtful; see the notes after them.", "values": {"host_band_gap_eV": 2.17, "stable_charges": [0, -1], "further_charges_may_be_stable": true, "transition_levels": [{"charges": "0/-1", "above_valence_band_eV": 0.96, "below_conduction_band_eV": 1.21, "kind": "hole localised at the defect"}], "formation_energy_with_fermi_level_at_valence_band_top_eV": {"0": 0.82, "-1": 1.78}, "formation_energy_with_fermi_level_in_mid_gap_eV": 0.7, "growth_for_these_energies": {"favours_the_defect": "most", "chemical_potentials_from_elements_at_0_K_eV": {"Ag": -0.12, "Cd": -1.49}, "in_equilibrium_with": ["solid AgS₂ (structure by analogy)", "solid Ag₂S from the Materials Project"]}, "unpaired_electrons": {"0": 1, "-1": 0}}, "structure": {"cell": {"a": 4.139, "c": 20.245}, "sites": [["Cd", "2a", 0, 0, 0], ["Cd", "2b", "1/3", "2/3", 0.1665], ["Cd", "2b", "1/3", "2/3", 0.8332], ["S", "2a", 0, 0, 0.1252], ["S", "2b", "1/3", "2/3", 0.2917], ["S", "2b", "1/3", "2/3", 0.9584]], "relaxed_in": "r²SCAN+rVV10", "starting_structure": "a calculated one from the Alexandria database"}, "ground_state": {"method": "r²SCAN+rVV10", "program": "our DFT code", "energy_above_hull_meV_per_atom": 0, "magnetic_order": "none"}, "notes_on_the_results": {"notes": ["Aligned by the mean electrostatic potential, HSE06's valence-band top lies 0.37 eV below r²SCAN+rVV10's, and its conduction-band bottom 0.26 eV above r²SCAN+rVV10's, whose gap is 1.53 eV with the supercell's settings. Unless it is said below, a deep level stays put while those edges move, so its depth changes by that edge's shift.", "At the level (0/−1) the hole is localised on and around one Ag (one with 4 S neighbours). Its energy is taken from the orbital that it empties, in the distorted cell with that orbital filled, since r²SCAN would spread it out, and moves with the valence-band top from r²SCAN to HSE06. In our tests holes that spread this far over their neighbours came out 0.2 to 0.3 eV too deep in a cell of the usual size. It isn't known whether the defect can turn positive, since no starting structure put a second hole into the first one's distortion.", "At a charge of −1, it has 4 S at 2.51 Å, where Cd had 4 S at 2.53 Å. At a charge of 0 the defect has the localised hole. 40% of its orbital is on one Ag, with 31% in all on two S nearby. The Ag's 4 bonds to S, of 2.51 Å, change by between −0.04 and +0.07 Å.", "The following capture's numbers are only for information, and aren't settled, since the carrier is loosely trapped, and in GaN such a one's emission came out 0.8 eV too low. At a charge of 0 the defect can capture an electron from the conduction-band bottom, which frees 1.20 eV. The atoms then move, by 3.3 amu^½ Å in mass-weighted distance, and give 0.23 eV to phonons, so the emission peaks at 0.97 eV. Of that relaxation, 0.08 eV is the correction for the cell's size, mostly for the ions' polarisation beyond it. The motion and its forces are only those within the cell. By the forces that set off that motion, the phonons' mean energy is 29 meV, and so the Huang–Rhys factor is 8.1. That makes the band 0.19 eV wide at half its height in the cold, and 0.27 eV at 300 K. The two states' parabolas cross 1.0 eV up, which is the classical barrier to capture without light. Any error in HSE06's gap passes into these energies.", "These further numbers aren't settled. A state at a charge of +1 isn't counted, since this method can't put a further, loosely held hole on the same footing as the trapped first one. If it is counted, then by r²SCAN+rVV10's own states, at +3, +2, +1, 0 and −1, without the trapped one, (+1/0) lies 0.20 eV above the valence-band top.", "With the Fermi level less than 0.39 eV below the conduction-band bottom its energy is below zero, so it would form until it had pushed the Fermi level back."]}, "run_times": {"this_property": ["Our DFT code, r²SCAN single point, 2 runs (12 atoms): 14 s (72 k-points) and 17 s (162 k-points) on 4 vCPUs (Intel Xeon).", "Our DFT code, r²SCAN single point with band energies, 2 runs (12 atoms, 72 k-points): 14 s (bands at 3 k-points) and 25 s (bands at 32 k-points) on 4 vCPUs (Intel Xeon).", "Our DFT code, HSE06 single point (12 atoms, 72 k-points): 48 s on 16 vCPUs (AMD EPYC).", "Our DFT code, r²SCAN single point with band energies (12 atoms, 98 k-points, bands at 4 k-points): 17 s on 4 vCPUs (AMD EPYC).", "Our DFT code, r²SCAN DFPT Γ-point phonons, permittivity and Born charges with their ground state (12 atoms, 98 k-points, 200-point k-mesh for the density and further k-points of its own for the field's response): 59 s on 16 vCPUs (AMD EPYC).", "pydefect, finite-size charge corrections, 33 runs: 2 to 5 s each on 4 vCPUs (AMD EPYC), summing to 83 s.", "Its runs, timed or not, include those on the perfect crystal, and any on an element, but not those behind its hull of competing phases."]}}